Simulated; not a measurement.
{"material": "amorphous Sb₃₄Ge₂₇Se₃₉", "family": "selector and phase-change alloys", "design": {"base": "Se", "second": "Ge", "second_percent": 27, "third": "Sb", "third_percent": 34, "fourth": null, "fourth_percent": 0}, "nominal_atomic_percent": {"Ge": 27.0, "Sb": 34.0, "Se": 39.0}, "method": "One cell of this glass, which learned potentials quenched from the melt and DFT then relaxed. One cell's values scatter about the glass's. The melts were cooled under a load, which was chosen to bring six trial glasses near their measured densities. So fast a quench leaves more disorder than a real glass has, and the composition may really crystallise or unmix. VASP then calculated the cells in r²SCAN+rVV10 at one k-point, without spin. A cell counts as relaxed if no force is over 0.15 eV/Å. A learned potential proposes how the ions follow a strain or a field, and directions in which it slides are pinned. That can leave one cell's modulus a fifth too high. The moduli are Voigt's averages, an upper bound. Neighbours are counted within 0.4 Å of the sum of their covalent radii but not across four-membered rings, and their means are over the atoms. The mean bond length averages each kind of bond's median. The formation energy is from the elements' crystals and molecules, whose runs had their own cutoff and k-meshes, with no correction. The electrons' responses are plain r²SCAN's. The spectrum is of independent electrons on a finer mesh, with the empty bands raised by HSE06's shift. Tauc's line is fitted where α is 100,000 to 400,000 per cm. The index is at 1550 nm, from that spectrum alone. The index leaves out the defects' absorption, below the Tauc gap or under 0.25 eV in r²SCAN. A nearly gapless cell's index can be a fifth from the others'.", "check_against_measurements": {"summary": "Against measurements on chalcogenide films and glasses, this method's mean error, and its root-mean-square error in a change, were: density 3% low and 4% (32 cases, and 1 with no value); Young's modulus 14% low and 20% (32 cases); index 7% high and 11% (18 cases); dielectric constant κ 4% high and 24% (8 cases, and 2 with no value); Tauc gap 22% low and 29% (27 cases). Over amorphous materials of all sorts, they were 1% high and 2% for 50 bond lengths, and 1% high and 13% for 53 coordination numbers. Between like materials the Tauc gap did no better than predicting no change. There were too few cases to judge dielectric constant κ. No formation energy or thermal conductivity was compared.", "properties": {"density": {"bar": "met", "least_change_taken_as_resolved": "10%"}, "Young's modulus": {"bar": "missed, with an error in a change of 20%, against a bar of 13% and 44% for predicting no change", "least_change_taken_as_resolved": "22%"}, "refractive index": {"bar": "missed, with an error in a change of 11%, against a bar of 3.5% and 22% for predicting no change", "least_change_taken_as_resolved": "13%"}, "mean bond length": {"bar": "missed, with an error in a change of 2.7% among films, against a bar of 2% and 22% for predicting no change", "least_change_taken_as_resolved": "4%"}, "mean coordination number": {"bar": "missed, with an error in a change of 13% (15% among films), against a bar of 10% and 69% for predicting no change", "least_change_taken_as_resolved": "17%"}}, "failed": {"Tauc gap, between like materials": "an error in a change of 29%, against a bar of 9% and 24% for predicting no change"}}, "atoms_in_the_cell": {"Ge": 27, "Sb": 34, "Se": 39}, "density_g_per_cm3": 5.245, "youngs_modulus_gpa": 27.749, "mean_coordination": 3.0, "mean_bond_length_angstrom": 2.625, "formation_energy_ev_per_atom": -0.056, "bulk_modulus_gpa": 20.266, "shear_modulus_gpa": 10.909, "failures": [], "structure_from_the_learned_potential": {"cubic_cell_side_angstrom": 14.12, "positions_angstrom": {"Ge": [[12.408, 11.002, 2.581], [0.498, 12.158, 2.476], [12.398, 10.789, 5.808], [9.575, 4.391, 2.297], [1.566, 3.795, 9.535], [12.486, 9.731, 10.541], [1.431, 11.182, 10.143], [8.441, 11.222, 5.068], [12.917, 5.26, 1.163], [2.573, 8.616, 4.018], [13.457, 0.509, 0.036], [6.709, 13.353, 6.975], [8.305, 11.812, 1.377], [5.727, 13.751, 2.768], [7.983, 13.099, 3.403], [9.034, 8.594, 12.725], [2.595, 10.885, 3.003], [12.104, 2.958, 8.599], [9.496, 8.194, 4.47], [11.76, 5.012, 3.403], [5.217, 1.685, 13.237], [7.914, 2.972, 4.057], [10.112, 7.099, 0.381], [5.755, 1.492, 6.134], [8.797, 7.339, 8.153], [2.294, 6.132, 6.287], [5.512, 9.198, 0.739]], "Sb": [[3.344, 1.787, 11.365], [10.232, 10.04, 1.362], [5.673, 5.264, 10.273], [0.96, 4.623, 13.592], [13.674, 0.931, 11.481], [7.44, 4.801, 12.657], [0.677, 11.924, 6.264], [7.338, 12.481, 13.136], [10.795, 4.092, 6.465], [2.992, 13.916, 7.471], [5.162, 6.523, 0.437], [11.675, 6.705, 5.438], [6.514, 9.768, 12.431], [9.389, 11.28, 8.648], [0.915, 9.256, 13.257], [7.701, 1.952, 12.274], [10.464, 1.678, 1.459], [13.298, 3.734, 10.908], [1.658, 7.491, 9.867], [2.578, 4.386, 3.667], [5.563, 8.163, 6.83], [4.249, 12.135, 9.332], [3.638, 2.607, 7.458], [2.334, 6.949, 0.334], [5.217, 5.528, 3.144], [3.927, 12.749, 4.487], [1.124, 6.705, 2.863], [4.838, 13.401, 0.214], [9.704, 4.977, 10.86], [0.396, 13.596, 8.61], [10.911, 0.041, 11.092], [14.103, 14.003, 4.334], [2.297, 2.716, 1.191], [5.525, 2.456, 9.626]], "Se": [[0.142, 9.545, 8.718], [6.9, 8.564, 9.086], [3.363, 10.399, 0.779], [11.27, 12.295, 4.285], [8.079, 5.004, 8.801], [10.127, 1.762, 9.352], [2.841, 5.154, 11.255], [10.79, 4.723, 13.987], [8.029, 1.334, 0.667], [13.644, 1.591, 7.335], [13.593, 2.21, 1.654], [7.747, 6.933, 5.773], [12.998, 9.19, 4.104], [11.661, 12.35, 9.309], [7.715, 2.751, 6.484], [10.786, 9.558, 7.202], [5.609, 1.908, 3.688], [2.145, 8.639, 6.336], [2.416, 0.73, 3.915], [0.572, 5.665, 8.124], [3.486, 13.264, 11.529], [8.668, 6.697, 2.309], [12.428, 3.111, 4.684], [9.138, 13.107, 6.737], [6.736, 10.31, 2.478], [12.394, 7.661, 0.91], [4.877, 3.485, 0.596], [10.031, 7.582, 10.79], [4.894, 8.007, 3.91], [13.804, 11.437, 11.856], [2.866, 9.607, 11.58], [6.042, 11.221, 6.109], [11.398, 13.49, 0.569], [4.515, 5.784, 7.346], [9.438, 0.934, 3.83], [10.594, 10.411, 12.923], [6.65, 13.25, 9.35], [13.804, 7.501, 11.639], [1.139, 13.106, 0.409]]}}, "structure_relaxed_by_dft": {"cubic_cell_side_angstrom": 14.272, "positions_angstrom": {"Ge": [[12.564, 11.058, 2.612], [0.519, 12.238, 2.463], [12.537, 10.892, 5.87], [9.662, 4.474, 2.233], [1.556, 4.039, 9.693], [12.621, 9.851, 10.634], [1.452, 11.31, 10.214], [8.593, 11.342, 5.17], [13.1, 5.405, 1.245], [2.589, 8.654, 4.039], [13.644, 0.585, 0.096], [6.796, 13.483, 6.949], [8.376, 11.953, 1.476], [5.792, 13.884, 2.846], [8.049, 13.242, 3.534], [9.204, 8.689, 12.894], [2.627, 10.935, 2.952], [12.323, 2.922, 8.613], [9.501, 8.12, 4.549], [11.788, 5.083, 3.437], [5.409, 1.631, 13.35], [7.941, 2.986, 4.208], [10.286, 7.369, 0.531], [5.597, 1.457, 6.184], [8.952, 7.206, 8.105], [2.284, 6.193, 6.375], [5.594, 9.295, 0.759]], "Sb": [[3.413, 1.759, 11.611], [10.362, 10.217, 1.367], [5.714, 5.322, 10.387], [0.934, 4.726, 13.774], [13.907, 0.943, 11.664], [7.467, 4.801, 12.779], [0.661, 12.043, 6.352], [7.554, 12.548, 13.306], [10.824, 4.022, 6.571], [2.998, 14.247, 7.496], [5.13, 6.64, 0.313], [11.656, 6.653, 5.586], [6.703, 9.849, 12.621], [9.539, 11.437, 8.763], [0.917, 9.451, 13.411], [7.929, 1.984, 12.412], [10.536, 1.712, 1.582], [13.435, 3.712, 10.961], [1.646, 7.671, 9.971], [2.714, 4.393, 3.609], [5.665, 8.186, 6.946], [4.246, 12.415, 9.351], [3.264, 2.832, 7.827], [2.298, 7.073, 0.337], [5.304, 5.603, 3.014], [3.935, 12.788, 4.505], [1.166, 6.682, 2.926], [5.061, 13.486, 0.248], [9.781, 5.088, 11.048], [0.372, 13.798, 8.619], [11.135, 0.063, 11.217], [14.255, 14.1, 4.348], [2.398, 2.817, 1.125], [5.427, 2.523, 9.67]], "Se": [[0.123, 9.654, 8.807], [7.141, 8.524, 9.089], [3.418, 10.516, 0.705], [11.449, 12.398, 4.316], [8.203, 4.919, 8.954], [10.355, 1.755, 9.431], [2.894, 5.277, 11.368], [10.873, 4.994, 14.216], [8.162, 1.271, 0.647], [13.806, 1.604, 7.245], [13.79, 2.306, 1.698], [7.716, 6.818, 5.844], [13.064, 9.245, 4.171], [11.848, 12.536, 9.409], [7.607, 2.701, 6.623], [10.921, 9.737, 7.317], [5.652, 1.917, 3.685], [2.137, 8.696, 6.366], [2.419, 0.652, 3.95], [0.523, 5.812, 8.278], [3.555, 13.404, 11.646], [8.72, 6.804, 2.353], [12.317, 3.066, 4.639], [9.266, 13.231, 6.838], [6.818, 10.365, 2.527], [12.613, 7.844, 0.94], [4.981, 3.521, 0.475], [10.144, 7.69, 10.938], [4.917, 8.012, 3.929], [13.978, 11.551, 11.952], [2.883, 9.718, 11.709], [6.209, 11.274, 6.14], [11.563, 13.738, 0.575], [4.539, 5.814, 7.412], [9.509, 0.921, 3.895], [10.739, 10.558, 13.085], [6.685, 13.425, 9.38], [13.954, 7.669, 11.769], [1.167, 13.268, 0.413]]}}, "run_times": ["melt and quench on a learned NEP in LAMMPS, and an anneal on PET-MAD-S 1.6, 6 runs (100 atoms): 774 to 1,501 s each on 4 vCPUs (AMD EPYC, Intel Xeon).", "r²SCAN+rVV10 relaxation in VASP, 6 runs (100 atoms): 296 to 2,116 s each on 16 vCPUs (AMD EPYC, Intel Xeon).", "r²SCAN response to a field in VASP, 3 runs (100 atoms): 2,936 to 6,185 s each on 16 vCPUs (AMD EPYC, Intel Xeon).", "r²SCAN+rVV10 force constants in VASP, 3 runs (100 atoms): 615 to 986 s each on 16 vCPUs (AMD EPYC).", "r²SCAN+rVV10 elastic constants in VASP, 6 runs (100 atoms): 700 to 1,381 s each on 16 vCPUs (AMD EPYC, Intel Xeon).", "HSE06 levels in VASP, 4 runs (100 atoms): 153 to 252 s each on 16 vCPUs (AMD EPYC, Intel Xeon).", "r²SCAN optical spectrum in VASP, 4 runs (100 atoms): 426 to 790 s each on 16 vCPUs (AMD EPYC, Intel Xeon).", "r²SCAN response to a field in VASP, with no result: 7,876 s on 16 vCPUs (AMD EPYC)."]}